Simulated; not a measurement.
{"formula": "KGdMo2O8", "space_group": "P-1", "property": "surface energy and band edges", "of": {"face": "(0 1 -1)", "termination": "O, with O at 0.19 Å and 2 O at 0.35 Å beneath it as cut"}, "method": {"name": "r²SCAN on a slab, with HSE06 for the band edges that are marked so", "program": "dft", "known_error": "Magnets with a gap are untested, and on ten faces of other crystals ionisation energies were on average 0.8 eV too low in r²SCAN and 0.4 eV off in HSE06, and up to 1.7 and 1.1 too low."}, "notes": ["The slab was started in the crystal's magnetic order, and no other was tried at the face.", "The band edges are the crystal's own, and leave out the face's states in the gap.", "The moments are sizes, for each element's outermost atoms, however deep those lie. Each is within a sphere whose radius is about 0.4 of its atom's shortest bond, so a change in that bond at the face changes the value by that alone.", "The cut breaks 6.7 Gd–O (2.42 to 2.51 Å) and 6.7 K–O (2.64 to 2.73 Å) bonds per nm², for the two new faces together.", "The slab's atoms weren't shaken in DFT, so any distortion that orders the orbitals at the face may have been missed. In our tests with a U on six faces whose ions have a choice of orbitals, shaking lowered two surface energies, by 12 and 23%.", "The slab is bare and stoichiometric. A learned potential (PET-OMat, with Tb for Gd) chose its cut and starting positions, from which r²SCAN relaxed it, with its middle held. A reconstruction may have been missed.", "The remaining notes are on the crystal's structure and ground state.", "In a wide-gap oxide of Ti, V, Nb, Ta, Mo or W, the gap in r²SCAN is typically 0 to 15% below the measured edge of absorption, by our tests.", "r²SCAN can choose the wrong magnetic order, or give one to a crystal that really has none."], "caution": "The crystal's structure or ground state is in some doubt; see the notes after the results.", "structure": {"cell": {"a": 5.286, "b": 6.914, "c": 10.677, "alpha": 93.98, "beta": 103, "gamma": 112.46}, "sites": [["K", "2i", 0.19, 0.3055, 0.0567], ["Gd", "2i", 0.3075, 0.1866, 0.4382], ["Mo", "2i", 0.0424, 0.4279, 0.6714], ["Mo", "2i", 0.4249, 0.0618, 0.7832], ["O", "2i", 0.0544, 0.3573, 0.306], ["O", "2i", 0.175, 0.0595, 0.6295], ["O", "2i", 0.2387, 0.4102, 0.8185], ["O", "2i", 0.2544, 1.0018, 0.9042], ["O", "2i", 0.2727, 0.8124, 0.4147], ["O", "2i", 0.2827, 0.4831, 0.5679], ["O", "2i", 0.2882, 0.6945, 0.1579], ["O", "2i", 0.4301, 0.1267, 0.2493]], "relaxed_in": "r²SCAN", "starting_structure": "a calculated one from the Materials Project", "slab": {"atoms": 72, "thickness_A": 17.5, "surface_cell": {"a": 5.29, "b": 11.23, "gamma": 91.2}}}, "values": {"surface_energy_J_per_m2": 0.42, "ionisation_energy_eV": 7.92, "electron_affinity_eV": 4.09, "ionisation_energy_hse06_eV": 8.69, "electron_affinity_hse06_eV": 3.77, "gap_at_face_eV": 3.68, "filled_surface_states_above_valence_top_eV": 0.16, "tensile_surface_stress_averaged_over_directions_N_per_m": 0.5, "outer_atoms_move_out_from_slab_middle_A": {"O": 0.28}, "moment_within_spheres_of_topmost_atoms_μB": {"Gd": 6.83}, "their_moment_within_spheres_in_the_crystal_μB": {"Gd": 6.87}}, "ground_state": {"method": "r²SCAN", "program": "dft", "energy_above_hull_meV_per_atom": 0, "magnetic_order": "antiferromagnetic", "kind_of_order_is_decided_in_this_method": false}, "notes_on_the_results": {"notes": ["Another cut of this face gives 0.42 J/m².", "The remaining notes are on the crystal's structure and ground state.", "The magnetic order is undecided, since the lowest states are too close to rank with confidence."]}, "run_times": {"this_property": ["The learned potential PET-OMat, first guess at the structure, which DFT may not use (24 atoms): 13 s on 4 vCPUs (AMD EPYC).", "The learned potential PET-OMat, screening and relaxations of candidate slabs, 4 runs: from 2.7 min (at most 96 atoms, 1 face) to 21 min (at most 96 atoms, 15 faces) on 16 vCPUs, summing to 31 min.", "r²SCAN relaxation in a fixed cell (24 atoms, 12 k-points, spin-polarised, cell with vacuum, 6 steps): 1.9 min on 4 vCPUs (Intel Xeon Platinum 8488C).", "r²SCAN relaxation in a fixed cell, 9 runs (spin-polarised, cell with vacuum): from 58 s (48 atoms, 8 k-points, 7 steps) to 3.1 min (72 atoms, 8 k-points, 8 steps) on 16 vCPUs, summing to 16 min.", "r²SCAN single point, 4 runs (24 atoms, spin-polarised): from 37 s (6 k-points, cell with vacuum) to 4.3 min (12 k-points, cell with vacuum) on 4 vCPUs, summing to 6.5 min.", "r²SCAN single point, 12 runs (spin-polarised): from 22 s (48 atoms, 6 k-points, cell with vacuum) to 2.6 min (72 atoms, 8 k-points, cell with vacuum) on 16 vCPUs, summing to 9.3 min.", "r²SCAN single point with band energies, 7 runs (spin-polarised): from 11 s (24 atoms, 18 k-points, bands at 1 k-point) to 2.7 min (72 atoms, 8 k-points, bands at 22 k-points, cell with vacuum) on 16 vCPUs, summing to 12 min.", "HSE06 single point with band energies (24 atoms, 18 k-points, bands at 1 k-point, spin-polarised): 30 s on 16 vCPUs (AMD EPYC).", "HSE06 single point, 3 runs (6 k-points, spin-polarised, cell with vacuum): from 37 s (24 atoms) to 5.9 min (48 atoms) on 16 vCPUs, summing to 9.4 min.", "Together these used 21 vCPU-hours.", "These runs were for 5 cuts of its faces together."]}}